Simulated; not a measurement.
{"formula": "ScInO3", "space_group": "P6_3/mmc", "property": "dielectric response", "method": {"name": "r²SCAN perturbation theory, at 0 K", "program": "dft", "known_error": "In our tests against measurements, in r²SCAN, electronic permittivities under 5, in transition metals' compounds, were typically 10% off (4 crystals), and static ones under 20 were 4% off (85, mostly measured at room temperature)."}, "notes": ["The indices and the reflectance, at normal incidence, hold well below the gap and above the vibrations, and the polarisability is by Clausius and Mossotti's relation. A single permittivity is a mean over directions, and the single index and the reflectance follow from the mean electronic permittivity. The principal indices are listed lowest first, and the birefringence is their spread.", "Tensors have x along a and y in the plane of a and b, and a Born tensor is that of the atom at its site's listed position, with a row for each direction of the field. An element's sites are numbered in the structure's order.", "The listed frequencies are harmonic, at Γ and transverse, with each degenerate set given once. Stability away from Γ wasn't calculated.", "The remaining notes are on the crystal's structure and ground state.", "The gap in r²SCAN is typically 20 to 30% too narrow, by our tests."], "caution": "The crystal's structure or ground state is in some doubt; see the notes after the results.", "structure": {"cell": {"a": 3.434, "c": 12.532}, "sites": [["Sc", "2c", "1/3", "2/3", 0.25], ["In", "2a", 0, 0, 0], ["O", "2b", 0, 0, 0.25], ["O", "4f", "1/3", "2/3", 0.0814]], "relaxed_in": "r²SCAN", "starting_structure": "a calculated one from the Alexandria database"}, "values": {"static_permittivity": 15.3, "electronic_permittivity": 4.25, "ionic_permittivity": 11.1, "refractive_index": 2.06, "principal_refractive_indices": [2.037, 2.073, 2.073], "birefringence": 0.036, "reflectance_below_the_gap": 0.12, "electronic_polarisability_Å3_per_formula_unit": 7.94, "static_permittivity_tensor": [[11.4, 0, 0], [0, 11.4, 0], [0, 0, 23.3]], "electronic_permittivity_tensor": [[4.3, 0, 0], [0, 4.3, 0], [0, 0, 4.15]], "born_charges_e": [{"site": "Sc", "mean": 3.75, "tensor": [[3.46, 0, 0], [0, 3.46, 0], [0, 0, 4.34]]}, {"site": "In", "mean": 3.34, "tensor": [[3.57, 0, 0], [0, 3.57, 0], [0, 0, 2.88]]}, {"site": "O1", "mean": -2.45, "tensor": [[-2.86, 0, 0], [0, -2.86, 0], [0, 0, -1.65]]}, {"site": "O2", "mean": -2.32, "tensor": [[-2.08, 0, 0], [0, -2.08, 0], [0, 0, -2.78]]}], "infrared_active_frequencies_cm-1": [121, 176, 315, 321, 450, 598], "permittivity_that_each_adds": [0.0, 3.86, 3.69, 2.12, 0.39, 1.02], "other_optical_frequencies_cm-1": [72, 102, 150, 181, 320, 337, 342, 407, 598, 599, 602, 651], "highest_polar_longitudinal_frequency_cm-1": 734}, "ground_state": {"method": "r²SCAN", "program": "dft", "energy_above_hull_meV_per_atom": 89, "magnetic_order": "none"}, "notes_on_the_results": {"notes": ["Of the 11.1 that the ions add to the mean permittivity, 3.86 comes from the vibration at 176 cm⁻¹ (kinetic energy 68% O and 30% In), 3.69 from that at 315 cm⁻¹ (83% O and 15% In) and 2.12 from that at 321 cm⁻¹ (75% Sc and 17% O). The polar vibrations' mean frequency, weighted by what each adds and taken over inverse squares, is 243 cm⁻¹.", "The lowest optical vibration's kinetic energy is 86% In and 14% O, and the highest one's 77% O and 23% Sc.", "The structure's symmetry forbids piezoelectricity.", "The remaining notes are on the crystal's structure and ground state.", "Another structure of this formula, one from OQMD in space group R-3, lies 52 meV per atom below the crystal."]}, "run_times": {"this_property": ["r²SCAN DFPT Γ-point phonons, permittivity and Born charges with their ground state (10 atoms, 192 k-points, further k-points of its own for the field's response): 41 s on 16 vCPUs (Intel Xeon)."]}}